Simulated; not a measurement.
{"formula": "Ba3SrCa2W2O12", "space_group": "P1", "property": "Seebeck coefficient against doping and temperature", "of": {"carriers": "holes"}, "method": {"name": "Boltzmann equation at a constant relaxation time, on HSE06's bands with spin–orbit coupling, as our own script fitted them to its levels and r²SCAN's", "program": "The DFT code and BoltzTraP2 26.3.1", "known_error": "In our only tests with gaps over 1 eV in r²SCAN, on three oxides and TiCoSb, whose gaps reach 2.2 eV, it fell short of all 14 measured coefficients, typically by a third. Our checks add no k-points between the lines that a note describes, so a value can occasionally be off by several times what they show, above all where many bands cross near an edge, as in a supercell."}, "notes": ["Each mass is that of one parabolic band with as many holes and the same conductivity or Seebeck coefficient.", "The values without an axis are for grains of all orientations side by side. In so low a symmetry the axes are the conductivity's principal ones, which are found anew at each doping and temperature.", "While one sign of carrier conducts, the coefficient depends on how the relaxation time changes with energy, and not on its length. The second set of values has scattering in proportion to the density of states, which in doped crystals missed measurements by more, nearly always falling short, and sometimes had the wrong sign.", "Doping only moves the Fermi level in the static crystal's bands, which is crude at 10²¹ per cm³. Phonon drag and polarons are left out, and whether the crystal can be so doped or so heated isn't calculated.", "The remaining notes are on the crystal's structure and ground state.", "In a wide-gap oxide of Ti, V, Nb, Ta, Mo or W, the gap in r²SCAN is typically 0 to 15% below the measured edge of absorption, by our tests."], "caution": "Some of these results are doubtful; see the notes after them.", "structure": {"cell": {"a": 5.899, "b": 5.933, "c": 10.186, "alpha": 73.31, "beta": 73.38, "gamma": 60.28}, "sites": [["Ba", "1a", 0, 0, 0], ["Ba", "1a", 0.2483, 0.2528, 0.2497], ["Ba", "1a", 0.5037, 0.498, 0.4997], ["Sr", "1a", 0.7371, 0.7574, 0.7556], ["Ca", "1a", 0.3742, 0.3765, 0.8724], ["Ca", "1a", 0.8753, 0.8751, 0.3777], ["W", "1a", 0.1252, 0.1252, 0.6278], ["W", "1a", 0.6261, 0.6258, 0.123], ["O", "1a", -0.0036, 0.455, 0.501], ["O", "1a", 0.0731, 0.9653, 0.5067], ["O", "1a", 0.1542, 0.3104, 0.745], ["O", "1a", 0.2762, 0.7945, 0.7516], ["O", "1a", 0.2724, 0.7233, 0.2272], ["O", "1a", 0.4852, 0.0343, 0.5312], ["O", "1a", 0.5022, 0.956, -0.0042], ["O", "1a", 0.5616, 0.4726, 1.0036], ["O", "1a", 0.6925, 0.7811, 0.2413], ["O", "1a", 0.7498, 0.2914, 0.2473], ["O", "1a", 0.7749, 0.1886, 0.7291], ["O", "1a", 0.9816, 0.5292, 0.0221]], "relaxed_in": "r²SCAN", "starting_structure": "a calculated one from the Materials Project"}, "values": {"net_doping_per_cm3": [1e+18, 1e+19, 1e+20, 1e+21], "seebeck_coefficient_microvolt_per_K": {"300 K": [763, 565, 367, 171], "600 K": [826, 627, 429, 232], "900 K": [866, 668, 470, 272]}, "seebeck_coefficient_with_scattering_by_density_of_states_microvolt_per_K": {"300 K": [727, 528, 330, 138], "600 K": [799, 601, 403, 207], "900 K": [848, 650, 451, 256]}, "seebeck_coefficient_by_axis_microvolt_per_K": {"best conducting": {"300 K": [765, 566, 368, 170], "600 K": [824, 625, 427, 229], "900 K": [862, 664, 466, 268]}, "second": {"300 K": [764, 566, 368, 171], "600 K": [824, 626, 427, 230], "900 K": [863, 665, 467, 269]}, "third": {"300 K": [760, 562, 364, 170], "600 K": [831, 632, 434, 238], "900 K": [876, 678, 480, 283]}}, "conductivity_over_relaxation_time_1e18_per_ohm_m_s": {"300 K": [0.0069, 0.069, 0.68, 6.4], "600 K": [0.0048, 0.048, 0.48, 4.5], "900 K": [0.0037, 0.037, 0.37, 3.5]}, "conductivity_over_relaxation_time_by_axis_1e18_per_ohm_m_s": {"best conducting": {"300 K": [0.0079, 0.079, 0.79, 7.4], "600 K": [0.0055, 0.055, 0.55, 5.1], "900 K": [0.0042, 0.042, 0.42, 4.0]}, "second": {"300 K": [0.0075, 0.075, 0.75, 7.0], "600 K": [0.0052, 0.052, 0.52, 4.9], "900 K": [0.004, 0.04, 0.4, 3.8]}, "third": {"300 K": [0.0052, 0.052, 0.51, 4.7], "600 K": [0.0036, 0.036, 0.36, 3.4], "900 K": [0.0029, 0.029, 0.29, 2.8]}}, "fermi_level_below_the_valence_band_top_eV": {"300 K": [-0.17, -0.11, -0.05, 0.02], "600 K": [-0.4, -0.28, -0.16, -0.03], "900 K": [-0.64, -0.46, -0.29, -0.1]}, "conductivity_mass_in_electron_masses": {"300 K": [4.1, 4.1, 4.1, 4.4], "600 K": [5.9, 5.9, 5.9, 6.3], "900 K": [7.6, 7.6, 7.6, 7.9]}, "seebeck_mass_in_electron_masses": {"300 K": [8.1, 8.1, 8.0, 7.4], "600 K": [6.5, 6.5, 6.5, 6.3], "900 K": [6.0, 6.0, 6.0, 5.9]}, "highest_power_factor_over_relaxation_time_1e10_W_per_m_K2_s": {"300 K": 19, "600 K": 24, "900 K": 26}, "doping_at_that_power_factor_per_cm3": {"300 K": 9e+20, "600 K": 1e+21, "900 K": 1e+21}, "seebeck_coefficient_at_that_power_factor_microvolt_per_K": {"300 K": 180, "600 K": 232, "900 K": 272}, "gap_of_these_bands_eV": 4.41}, "ground_state": {"method": "r²SCAN", "program": "dft", "energy_above_hull_meV_per_atom": 8, "magnetic_order": "none"}, "notes_on_the_results": {"notes": ["The bands are r²SCAN's, corrected by a fit to HSE06's own levels at 40 k-points. Near the edges the fit misses a point that is left out of it by about 2 meV, on average.", "The bands have a gap of 4.41 eV, against a gap of 3.39 eV in r²SCAN with spin–orbit coupling.", "Within 0.3 eV of their top, the valence bands have maxima at the zone-boundary point k = (0, 0.5, 0.5) (one valley), at the zone-boundary point k = (0.5, 0, 0.5) (one valley), at the zone-boundary point k = (0.5, 0.5, 0) (one valley, 0.01 eV lower), at a point near k = (−0.17, 0.26, 0.48) (2 valleys, in one spin–orbit branch, 0.09 eV lower) and further off at other points. Here k is in the reciprocal axes of the conventional cell. Valleys with a barrier of under 15 meV between them count as one. Where the coupling parts the spins, a valley that is named for a point may lie beside it. Where two bands cross, the interpolation can make the crossing look like a valley.", "The sums count the calculated bands' states within 1.2 eV of the band edges, with BoltzTraP2's limit on the Fermi function's argument (fd._FD_XMAX) set to 60. For the second set, our script finds the mean squared velocity at each energy in bins of 0.005 meV, on up to eight randomly shifted k-meshes.", "BoltzTraP2 interpolated the bands from 1,876 k-points that symmetry leaves distinct, and misses further points near the edges by about 1 meV. The crystal's lattice planes lie up to 9.6 Å apart, so each k-point near a band edge was put on a line of 16 across the zone, at right angles to those planes. As a check, the sums were repeated with lines of half as many, and with a Fourier series that is smoother from one line to the next, each time with other random shifts. That changes the given tables of Seebeck coefficients and conductivities by 2% or less, with a coefficient's size taken as at least 86 μV/K and at most 500.", "The highest power factor is sought among the dopings of 10¹⁷ to 10²¹ per cm³ that give the coefficient the carriers' own sign, and leave the Fermi level within 0.5 eV of the gap. At 600 and 900 K it is still rising at one of those limits."]}, "run_times": {"this_property": ["r²SCAN+SOC single point with band energies, 5 runs (20 atoms, 32 k-points): from 51 s to 3.1 min (both of those: bands at 78 k-points) on 16 vCPUs, summing to 8.2 min.", "Gaussian-process model of a hybrid's correction to the bands, 3 runs: 4 to 5 s each on 4 vCPUs (AMD EPYC), summing to 13 s.", "HSE06+SOC single point with band energies, 3 runs (20 atoms, 18 k-points, light settings): from 2.1 min (bands at 12 k-points) to 3.4 min (bands at 9 k-points) on 32 vCPUs (Intel Xeon), summing to 8.6 min.", "r²SCAN+SOC single point with band energies, 17 runs (20 atoms, 32 k-points): from 2.4 min to 5.6 min (both of those: bands at 94 k-points) on 16 vCPUs (Intel Xeon), summing to 67 min.", "BoltzTraP2, band interpolation and Boltzmann transport, 3 runs (20 atoms, 44 bands): from 86 s (940 irreducible k-points) to 2.3 min (1,876 irreducible k-points) on 4 vCPUs (AMD EPYC), summing to 5.6 min.", "BoltzTraP2, band interpolation and search for valleys (20 atoms, 44 bands, 292 irreducible k-points): 4 s on 4 vCPUs (AMD EPYC).", "Together these used 25 vCPU-hours."]}}